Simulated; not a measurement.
{"formula": "HfFe4Au", "space_group": "F-43m", "property": "plasma frequency and Fermi velocity", "method": {"name": "r²SCAN", "program": "The DFT code and BoltzTraP2 26.3.1", "known_error": "In our tests on 28 metals, its plasma frequencies missed the measured ones by 13% in the median and were mostly too high, most of all in the magnets Fe and FeSn, at 1.7 and 2.6 times the measured."}, "notes": ["BoltzTraP2 interpolated the bands from 104 irreducible k-points. The sums over the Fermi surface are at 300 K, without spin–orbit coupling. The plasma frequency is Drude's, unscreened. All electrons are taken to have one mean free path λ, which isn't calculated. Correlations that make electrons heavier are left out.", "These are the figures of the magnetic order that is given, and can change much with that order.", "The remaining notes are on the crystal's structure and ground state.", "r²SCAN puts the magnetic metals Cr, Fe and Co too low in energy beside many of their compounds, so one that has been made can seem unstable, most of all where that element is among its competing phases.", "r²SCAN can give a metal moments that are too large, or that the real one lacks, and can choose the wrong order."], "structure": {"cell": {"a": 6.943}, "sites": [["Hf", "4a", 0, 0, 0], ["Fe", "16e", 0.626, 0.626, 0.626], ["Au", "4c", 0.25, 0.25, 0.25]], "relaxed_in": "r²SCAN", "starting_structure": "a calculated one from the Alexandria database"}, "values": {"plasma_frequency_eV": 3.36, "rms_fermi_velocity_1e5_m_per_s": 3.98, "resistivity_times_mean_free_path_1e-16_ohm_m2": 20.7, "spin_polarisation_of_current_percent": 72}, "ground_state": {"method": "r²SCAN", "program": "dft", "energy_above_hull_meV_per_atom": 65, "magnetic_order": "ferrimagnetic"}, "notes_on_the_results": {"notes": ["The mean plasma frequency is 3.11 eV for the majority spin and 1.27 eV for the minority spin, which add in squares. In these sums the two spins have 0.21 and 0.17 states per eV and atom, with root-mean-square velocities of 4.93 and 2.25 × 10⁵ m/s. With one relaxation time, the current's spin polarisation is 72%, in favour of the majority spin."]}, "run_times": {"this_property": ["r²SCAN single point with band energies, 2 runs (6 atoms, 1,024 k-points, spin-polarised): 27 s (bands at 45 k-points) and 46 s (bands at 104 k-points) on 4 vCPUs (Intel Xeon).", "r²SCAN single point with band energies (6 atoms, 1,024 k-points, bands at 320 k-points, spin-polarised): 67 s on 16 vCPUs (Intel Xeon).", "BoltzTraP2, band interpolation and Boltzmann transport, 2 runs (6 atoms): 14 s (9 bands, 45 irreducible k-points) and 16 s (10 bands, 104 irreducible k-points) on 4 vCPUs (Intel Xeon).", "Together these used 25 vCPU-minutes."]}}